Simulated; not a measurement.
{"formula": "Ag2CrS2F", "space_group": "P-3m1", "property": "effective masses", "method": {"name": "r²SCAN without spin–orbit coupling or phonons, as the bare bands' conductivity masses, averaged over each edge's carriers at 300 K", "program": "The DFT code and BoltzTraP2 26.3.1", "known_error": "We have no test on magnets or on bands as narrow as its holes', whose masses depend strongly on the functional, and whose real carriers often hop as small polarons."}, "notes": ["A carrier's mass is the harmonic mean over directions.", "The distance to the next band is the least at one k-point, among the states within 0.1 eV of the edge.", "Spin–orbit coupling splits a degenerate valence top, and can make the holes' density-of-states mass lighter.", "The moments are held in their order, which a real crystal may have lost at 300 K. Another order, even of nearly the same energy, can halve or double a heavy mass.", "The remaining notes are on the crystal's structure and ground state.", "r²SCAN can choose the wrong magnetic order, or give one to a crystal that really has none."], "caution": "The crystal's structure or ground state is in some doubt; see the notes after the results.", "structure": {"cell": {"a": 3.542, "c": 9.064}, "sites": [["Ag", "2d", "1/3", "2/3", 0.3431], ["Cr", "1a", 0, 0, 0], ["S", "2d", "1/3", "2/3", 0.8548], ["F", "1b", 0, 0, 0.5]], "relaxed_in": "r²SCAN", "starting_structure": "a calculated one, made by putting other elements into a structure from the Materials Project or the Crystallography Open Database and relaxing it with the learned potential PET-OMat"}, "values": {"electron_mass_mₑ": 0.36, "electron_masses_by_direction_mₑ": {"in the ab plane": 0.42, "along c": 0.28}, "electron_density_of_states_mass_mₑ": 0.36, "effective_density_of_conduction_states_at_300_K_per_cm3": 5.3e+18, "distance_to_the_next_conduction_band_of_its_spin_eV": 0.64, "hole_mass_mₑ": 3.9, "hole_masses_by_direction_mₑ": {"in the ab plane": 2.7, "along c": 32}, "hole_density_of_states_mass_mₑ": 6.0, "effective_density_of_valence_states_at_300_K_per_cm3": 3.7e+20, "distance_to_the_next_valence_band_of_its_spin_eV": 0.0}, "ground_state": {"method": "r²SCAN", "program": "dft", "energy_above_hull_meV_per_atom": 202, "magnetic_order": "antiferromagnetic", "kind_of_order_is_decided_in_this_method": false}, "notes_on_the_results": {"notes": ["Two bands of one spin meet at the valence top.", "The magnetic cell is twice as large as the crystal's primitive cell. That folds the bands, so the next band can be the same one, brought from another wavevector.", "The remaining notes are on the crystal's structure and ground state.", "The magnetic order is undecided, since the lowest states are too close to rank with confidence.", "The gap depends on the order: in r²SCAN and on the same k-points, another state, with a net moment of 3.0 μB per formula unit, has a gap that is 0.22 eV narrower.", "Without a U, the gap in r²SCAN of a compound with moments on an open d shell can be several times too narrow."]}, "run_times": {"this_property": ["r²SCAN single point with band energies, 6 runs (12 atoms, 288 k-points, spin-polarised): from 11 s (bands at 38 k-points) to 24 s (bands at 254 k-points) on 16 vCPUs, summing to 1.7 min.", "BoltzTraP2, band interpolation and Boltzmann transport (12 atoms, 12 bands, 535 irreducible k-points): 26 s on 4 vCPUs (AMD EPYC).", "Together these used 29 vCPU-minutes."]}}